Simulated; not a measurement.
{"formula": "GdZnSbO", "space_group": "P4/nmm", "property": "band gap", "method": {"name": "HSE06, without phonons or spin–orbit coupling, but for the values that name the coupling", "program": "dft", "known_error": "In our tests on 27 semiconductors to which it gave under 1 eV, HSE06 missed the measured gap by 0.2 eV on average."}, "notes": ["HSE06's band edges were sought on its k-mesh, at points where the ground state's bands lie at or near their edges, and where its own levels pointed to a narrower gap. So a place that symmetry doesn't fix is usually taken from those bands, and is only rough.", "That is with the moments along c, and is only an estimate, since a magnet's band edges may be other states in the two methods.", "Coordinates of k are in the reciprocal axes of the conventional cell.", "The remaining notes are on the crystal's structure and ground state.", "r²SCAN can choose the wrong magnetic order, or give one to a crystal that really has none."], "structure": {"origin_choice": 2, "cell": {"a": 4.099, "c": 9.463}, "sites": [["Gd", "2c", 0.25, 0.25, 0.3875], ["Zn", "2a", 0.75, 0.25, 0], ["Sb", "2c", 0.25, 0.25, 0.8141], ["O", "2b", 0.75, 0.25, 0.5]], "relaxed_in": "r²SCAN", "starting_structure": "a calculated one, made by putting other elements into a structure from the Materials Project or the Crystallography Open Database and relaxing it with the learned potential PET-OMat"}, "values": {"band_gap_eV": 0.97, "gap_type": "indirect", "valence_top_at": "near k = (0.2, 0, 0)", "conduction_bottom_at": "M", "least_direct_gap_eV": 1.05, "least_direct_gap_at": "Γ", "band_gap_with_spin_orbit_eV": 0.78}, "ground_state": {"method": "r²SCAN", "program": "dft", "energy_above_hull_meV_per_atom": 0, "band_gap_eV": 0.61, "band_gap_with_spin_orbit_eV": 0.41, "magnetic_order": "antiferromagnetic"}, "notes_on_the_results": {"notes": ["The gap with spin–orbit coupling is HSE06's, less the 0.19 eV that the coupling takes from the gap in r²SCAN on this structure."]}, "run_times": {"this_property": ["HSE06 single point with band energies, 3 runs (8 atoms, 75 k-points, spin-polarised): from 20 s (bands at 1 k-point) to 41 s (bands at 6 k-points) on 16 vCPUs, summing to 93 s.", "PBEsol+U single point, 2 runs (8 atoms, 16 k-points, spin-polarised): 5 s each on 4 vCPUs (Intel Xeon Platinum 8488C).", "PBEsol+U search for the lowest filling of the orbitals (8 atoms, 16 k-points, spin-polarised, light settings): 4 s on 4 vCPUs (Intel Xeon 6975P-C).", "Together these used 26 vCPU-minutes."]}}